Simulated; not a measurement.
{"material": "amorphous Lu₀.₉Hf₀.₁O₁.₅₅ on GaN", "family": "amorphous insulators on GaN and silicon carbide", "design": {"channel": "GaN", "host": "Lu", "guest": "Hf", "share": 0.1, "nitrogen": 0}, "what": "one periodic stack of amorphous Lu₀.₉Hf₀.₁O₁.₅₅ and GaN(0001), with two interfaces", "formula": "Ga120Hf4Lu36H18N120O71", "method": "Quenched from the melt with the learned potential PET-MAD, and partly relaxed in r²SCAN with the channel's inner planes held. The barriers use this stack's line-up, HSE06 edges for the channel, and dielectric-dependent PBE0 edges for the vibrating glass. The channel is two mirrored halves, whose backs are capped with hydrogen and face each other across a gap.", "check_against_measurements": {"summary": "Barriers for holes were compared with 18 photoemission values from three groups, mostly of simple oxides on GaN. A change of insulator within one group's values was 0.63 eV off, against 1.03 eV for predicting no change, but among the metal oxides alone it was hardly better than predicting no change. Barriers for electrons failed the same check (1.6 eV off, no better than no change), and oxynitrides, the interface's own dipole and the other properties are unchecked.", "properties": {"barrier for holes": {"bar": "missed, with an error in a change of 0.63 eV, where 0.5 was allowed and predicting no change gives 1.03", "least_change_taken_as_resolved": "0.65 eV"}}, "failed": {"barrier for electrons": "an error in a change of 1.63 eV, against a bar of 0.50 and 1.60 for predicting no change"}}, "known_limit": "Against 12 measured cases on GaN and SiC, ten of this method's conduction edges were within about 0.8 eV, as often high as low. MgO's was about 3 eV too low, and that of an oxide of Al and Ti 1.5 eV too high. So a change in the barrier for electrons between insulators was no better than predicting none.", "caveats": ["By our own rule, a cell is partly crystallised if its cations' strongest Bragg peak is over half a perfect crystal's. Glassy ones have 0.15 to 0.4 of it, and some lie between.", "The hybrid's gaps of these glasses can miss those of real films by about 2 eV either way. Silica's is 9.9 eV against a measured 8.9 (Afanas'ev and Stesmans, 2000), and MgO's barriers on GaN are 2.3 eV for holes and 0.1 for electrons, against a measured 1.2 and 2.8 (Supardan and colleagues, 2019)."], "quench_ps": 13.8, "partly_crystallised": false, "strongest_bragg_peak_of_the_cations": 0.415, "barriers_ev": {"electrons": 1.717, "holes": 0.947}, "r2scan_gap_at_one_k_point_ev": 2.372, "largest_force_left_ev_angstrom": 0.09, "structure_from_learned_potential": {"lattice_angstrom": [[9.567, 5.524, 0.0], [-9.567, 5.524, 0.0], [0.0, 0.0, 45.122]], "sites_fractional": [["Ga", 0.9918, 0.4956, 0.6244], ["Ga", 0.1686, 0.832, 0.6218], ["Ga", 0.9966, 0.0025, 0.6232], ["Ga", 0.1679, 0.3361, 0.6214], ["Ga", 0.3259, 0.6614, 0.6234], ["Ga", 0.3338, 0.1686, 0.6221], ["Ga", 0.4991, 0.5024, 0.6238], ["Ga", 0.6628, 0.8288, 0.62], ["Ga", 0.5025, 0.0007, 0.6141], ["Ga", 0.6619, 0.3377, 0.622], ["Ga", 0.8324, 0.6672, 0.6193], ["Ga", 0.8383, 0.1714, 0.6201], ["N", 0.1607, 0.662, 0.6084], ["N", 0.3348, 0.0011, 0.6072], ["N", 0.1642, 0.1651, 0.6083], ["N", 0.3353, 0.502, 0.6075], ["N", 0.4938, 0.8295, 0.6073], ["N", 0.4964, 0.3356, 0.6076], ["N", 0.6644, 0.6651, 0.6065], ["N", 0.8307, 0.999, 0.6075], ["N", 0.6676, 0.1708, 0.6076], ["N", 0.8312, 0.4985, 0.6071], ["N", 0.0029, 0.8384, 0.6082], ["N", 0.0022, 0.3371, 0.6069], ["Ga", 0.1654, 0.6651, 0.565], ["Ga", 0.3317, 0.0002, 0.5634], ["Ga", 0.166, 0.1665, 0.5647], ["Ga", 0.3342, 0.5002, 0.5646], ["Ga", 0.4986, 0.8306, 0.5634], ["Ga", 0.4995, 0.3343, 0.5645], ["Ga", 0.6657, 0.6653, 0.5638], ["Ga", 0.8338, 0.9998, 0.5642], ["Ga", 0.6686, 0.1693, 0.5634], ["Ga", 0.8341, 0.4997, 0.5642], ["Ga", 0.0006, 0.8346, 0.5645], ["Ga", 0.0014, 0.3352, 0.5641], ["N", 0.0, 0.5, 0.5501], ["N", 0.1667, 0.8333, 0.5501], ["N", 0.0, 0.0, 0.5501], ["N", 0.1667, 0.3333, 0.5501], ["N", 0.3333, 0.6667, 0.5501], ["N", 0.3333, 0.1667, 0.5501], ["N", 0.5, 0.5, 0.5501], ["N", 0.6667, 0.8333, 0.5501], ["N", 0.5, 0.0, 0.5501], ["N", 0.6667, 0.3333, 0.5501], ["N", 0.8333, 0.6667, 0.5501], ["N", 0.8333, 0.1667, 0.5501], ["Ga", 0.0, 0.5, 0.5067], ["Ga", 0.1667, 0.8333, 0.5067], ["Ga", 0.0, 0.0, 0.5067], ["Ga", 0.1667, 0.3333, 0.5067], ["Ga", 0.3333, 0.6667, 0.5067], ["Ga", 0.3333, 0.1667, 0.5067], ["Ga", 0.5, 0.5, 0.5067], ["Ga", 0.6667, 0.8333, 0.5067], ["Ga", 0.5, 0.0, 0.5067], ["Ga", 0.6667, 0.3333, 0.5067], ["Ga", 0.8333, 0.6667, 0.5067], ["Ga", 0.8333, 0.1667, 0.5067], ["N", 0.1667, 0.6667, 0.4925], ["N", 0.3333, 1.0, 0.4925], ["N", 0.1667, 0.1667, 0.4925], ["N", 0.3333, 0.5, 0.4925], ["N", 0.5, 0.8333, 0.4925], ["N", 0.5, 0.3333, 0.4925], ["N", 0.6667, 0.6667, 0.4925], ["N", 0.8333, 1.0, 0.4925], ["N", 0.6667, 0.1667, 0.4925], ["N", 0.8333, 0.5, 0.4925], ["N", 0.0, 0.8333, 0.4925], ["N", 1.0, 0.3333, 0.4925], ["Ga", 0.1667, 0.6667, 0.4491], ["Ga", 0.3333, 1.0, 0.4491], ["Ga", 0.1667, 0.1667, 0.4491], ["Ga", 0.3333, 0.5, 0.4491], ["Ga", 0.5, 0.8333, 0.4491], ["Ga", 0.5, 0.3333, 0.4491], ["Ga", 0.6667, 0.6667, 0.4491], ["Ga", 0.8333, 1.0, 0.4491], ["Ga", 0.6667, 0.1667, 0.4491], ["Ga", 0.8333, 0.5, 0.4491], ["Ga", 0.0, 0.8333, 0.4491], ["Ga", 1.0, 0.3333, 0.4491], ["N", 0.0, 0.5, 0.435], ["N", 0.1667, 0.8333, 0.435], ["N", 0.0, 0.0, 0.435], ["N", 0.1667, 0.3333, 0.435], ["N", 0.3333, 0.6667, 0.435], ["N", 0.3333, 0.1667, 0.435], ["N", 0.5, 0.5, 0.435], ["N", 0.6667, 0.8333, 0.435], ["N", 0.5, 0.0, 0.435], ["N", 0.6667, 0.3333, 0.435], ["N", 0.8333, 0.6667, 0.435], ["N", 0.8333, 0.1667, 0.435], ["Ga", 0.0, 0.5, 0.3916], ["Ga", 0.1667, 0.8333, 0.3916], ["Ga", 0.0, 0.0, 0.3916], ["Ga", 0.1667, 0.3333, 0.3916], ["Ga", 0.3333, 0.6667, 0.3916], ["Ga", 0.3333, 0.1667, 0.3916], ["Ga", 0.5, 0.5, 0.3916], ["Ga", 0.6667, 0.8333, 0.3916], ["Ga", 0.5, 0.0, 0.3916], ["Ga", 0.6667, 0.3333, 0.3916], ["Ga", 0.8333, 0.6667, 0.3916], ["Ga", 0.8333, 0.1667, 0.3916], ["N", 0.1667, 0.6667, 0.3774], ["N", 0.3333, 1.0, 0.3774], ["N", 0.1667, 0.1667, 0.3774], ["N", 0.3333, 0.5, 0.3774], ["N", 0.5, 0.8333, 0.3774], ["N", 0.5, 0.3333, 0.3774], ["N", 0.6667, 0.6667, 0.3774], ["N", 0.8333, 1.0, 0.3774], ["N", 0.6667, 0.1667, 0.3774], ["N", 0.8333, 0.5, 0.3774], ["N", 0.0, 0.8333, 0.3774], ["N", 1.0, 0.3333, 0.3774], ["H", 0.3333, 1.0, 0.3548], ["H", 0.1667, 0.1667, 0.3548], ["H", 0.3333, 0.5, 0.3548], ["H", 0.5, 0.8333, 0.3548], ["H", 0.6667, 0.6667, 0.3548], ["H", 0.6667, 0.1667, 0.3548], ["H", 0.8333, 0.5, 0.3548], ["H", 0.0, 0.8333, 0.3548], ["H", 1.0, 0.3333, 0.3548], ["Ga", 0.9987, 0.4971, 0.0078], ["Ga", 0.1532, 0.8241, 0.0], ["Ga", 0.002, 0.0011, 0.0012], ["Ga", 0.1693, 0.333, 0.999], ["Ga", 0.3312, 0.6661, 0.9985], ["Ga", 0.3399, 0.1706, 0.9991], ["Ga", 0.4992, 0.5, 0.0008], ["Ga", 0.6587, 0.829, 0.0012], ["Ga", 0.495, 0.9962, 1.0], ["Ga", 0.6689, 0.3303, 0.0011], ["Ga", 0.8288, 0.6686, 0.0], ["Ga", 0.8328, 0.1591, 0.9981], ["N", 0.1658, 0.6644, 0.015], ["N", 0.3251, 0.9949, 0.0129], ["N", 0.1703, 0.1678, 0.0141], ["N", 0.3312, 0.5009, 0.014], ["N", 0.4938, 0.8309, 0.0148], ["N", 0.5039, 0.3344, 0.0149], ["N", 0.6643, 0.6652, 0.0154], ["N", 0.8314, 0.9952, 0.0145], ["N", 0.666, 0.1616, 0.0141], ["N", 0.8337, 0.5024, 0.0144], ["N", 0.9952, 0.8316, 0.0151], ["N", 0.9985, 0.3291, 0.0137], ["Ga", 0.169, 0.6684, 0.0584], ["Ga", 0.3324, 0.9998, 0.0568], ["Ga", 0.1678, 0.1669, 0.0573], ["Ga", 0.3332, 0.5005, 0.0571], ["Ga", 0.4992, 0.8331, 0.0576], ["Ga", 0.5001, 0.3334, 0.0577], ["Ga", 0.6664, 0.6666, 0.0579], ["Ga", 0.8329, 0.9991, 0.0574], ["Ga", 0.6667, 0.1654, 0.0572], ["Ga", 0.8317, 0.5007, 0.0584], ["Ga", 0.9994, 0.8332, 0.0579], ["Ga", 0.9999, 0.3304, 0.058], ["N", 0.0, 0.5, 0.0717], ["N", 0.1667, 0.8333, 0.0717], ["N", 0.0, 0.0, 0.0717], ["N", 0.1667, 0.3333, 0.0717], ["N", 0.3333, 0.6667, 0.0717], ["N", 0.3333, 0.1667, 0.0717], ["N", 0.5, 0.5, 0.0717], ["N", 0.6667, 0.8333, 0.0717], ["N", 0.5, 0.0, 0.0717], ["N", 0.6667, 0.3333, 0.0717], ["N", 0.8333, 0.6667, 0.0717], ["N", 0.8333, 0.1667, 0.0717], ["Ga", 0.0, 0.5, 0.1151], ["Ga", 0.1667, 0.8333, 0.1151], ["Ga", 0.0, 0.0, 0.1151], ["Ga", 0.1667, 0.3333, 0.1151], ["Ga", 0.3333, 0.6667, 0.1151], ["Ga", 0.3333, 0.1667, 0.1151], ["Ga", 0.5, 0.5, 0.1151], ["Ga", 0.6667, 0.8333, 0.1151], ["Ga", 0.5, 0.0, 0.1151], ["Ga", 0.6667, 0.3333, 0.1151], ["Ga", 0.8333, 0.6667, 0.1151], ["Ga", 0.8333, 0.1667, 0.1151], ["N", 0.1667, 0.6667, 0.1293], ["N", 0.3333, 1.0, 0.1293], ["N", 0.1667, 0.1667, 0.1293], ["N", 0.3333, 0.5, 0.1293], ["N", 0.5, 0.8333, 0.1293], ["N", 0.5, 0.3333, 0.1293], ["N", 0.6667, 0.6667, 0.1293], ["N", 0.8333, 1.0, 0.1293], ["N", 0.6667, 0.1667, 0.1293], ["N", 0.8333, 0.5, 0.1293], ["N", 0.0, 0.8333, 0.1293], ["N", 1.0, 0.3333, 0.1293], ["Ga", 0.1667, 0.6667, 0.1727], ["Ga", 0.3333, 1.0, 0.1727], ["Ga", 0.1667, 0.1667, 0.1727], ["Ga", 0.3333, 0.5, 0.1727], ["Ga", 0.5, 0.8333, 0.1727], ["Ga", 0.5, 0.3333, 0.1727], ["Ga", 0.6667, 0.6667, 0.1727], ["Ga", 0.8333, 1.0, 0.1727], ["Ga", 0.6667, 0.1667, 0.1727], ["Ga", 0.8333, 0.5, 0.1727], ["Ga", 0.0, 0.8333, 0.1727], ["Ga", 1.0, 0.3333, 0.1727], ["N", 0.0, 0.5, 0.1869], ["N", 0.1667, 0.8333, 0.1869], ["N", 0.0, 0.0, 0.1869], ["N", 0.1667, 0.3333, 0.1869], ["N", 0.3333, 0.6667, 0.1869], ["N", 0.3333, 0.1667, 0.1869], ["N", 0.5, 0.5, 0.1869], ["N", 0.6667, 0.8333, 0.1869], ["N", 0.5, 0.0, 0.1869], ["N", 0.6667, 0.3333, 0.1869], ["N", 0.8333, 0.6667, 0.1869], ["N", 0.8333, 0.1667, 0.1869], ["Ga", 0.0, 0.5, 0.2302], ["Ga", 0.1667, 0.8333, 0.2302], ["Ga", 0.0, 0.0, 0.2302], ["Ga", 0.1667, 0.3333, 0.2302], ["Ga", 0.3333, 0.6667, 0.2302], ["Ga", 0.3333, 0.1667, 0.2302], ["Ga", 0.5, 0.5, 0.2302], ["Ga", 0.6667, 0.8333, 0.2302], ["Ga", 0.5, 0.0, 0.2302], ["Ga", 0.6667, 0.3333, 0.2302], ["Ga", 0.8333, 0.6667, 0.2302], ["Ga", 0.8333, 0.1667, 0.2302], ["N", 0.1667, 0.6667, 0.2444], ["N", 0.3333, 1.0, 0.2444], ["N", 0.1667, 0.1667, 0.2444], ["N", 0.3333, 0.5, 0.2444], ["N", 0.5, 0.8333, 0.2444], ["N", 0.5, 0.3333, 0.2444], ["N", 0.6667, 0.6667, 0.2444], ["N", 0.8333, 1.0, 0.2444], ["N", 0.6667, 0.1667, 0.2444], ["N", 0.8333, 0.5, 0.2444], ["N", 0.0, 0.8333, 0.2444], ["N", 1.0, 0.3333, 0.2444], ["H", 0.3333, 1.0, 0.267], ["H", 0.1667, 0.1667, 0.267], ["H", 0.3333, 0.5, 0.267], ["H", 0.5, 0.8333, 0.267], ["H", 0.6667, 0.6667, 0.267], ["H", 0.6667, 0.1667, 0.267], ["H", 0.8333, 0.5, 0.267], ["H", 0.0, 0.8333, 0.267], ["H", 1.0, 0.3333, 0.267], ["Lu", 0.873, 0.8717, 0.8161], ["Lu", 0.1104, 0.3955, 0.9226], ["O", 0.5215, 0.5257, 0.6645], ["O", 0.3733, 0.8422, 0.7157], ["O", 0.764, 0.5171, 0.9016], ["O", 0.3328, 0.27, 0.7266], ["O", 0.5149, 0.4963, 0.903], ["O", 0.3359, 0.1558, 0.6624], ["Lu", 0.5368, 0.3613, 0.7457], ["O", 0.5832, 0.5585, 0.7257], ["O", 0.5204, 0.0073, 0.837], ["Lu", 0.7154, 0.745, 0.7507], ["O", 0.1631, 0.2578, 0.8998], ["Lu", 0.3663, 0.0046, 0.6873], ["O", 0.8971, 0.7853, 0.905], ["O", 0.8478, 0.7051, 0.8474], ["Lu", 0.6687, 0.1486, 0.9377], ["O", 0.7552, 0.1437, 0.8936], ["O", 0.8476, 0.7099, 0.784], ["O", 0.9524, 0.5221, 0.7901], ["O", 0.5588, 0.2168, 0.9054], ["Lu", 0.067, 0.875, 0.8732], ["Lu", 0.7988, 0.5377, 0.8148], ["Lu", 0.404, 0.068, 0.8769], ["O", 0.8499, 0.1802, 0.6602], ["O", 0.2234, 0.8563, 0.8506], ["O", 0.0112, 0.999, 0.9602], ["Lu", 0.4898, 0.6712, 0.6904], ["O", 0.0646, 0.0042, 0.8364], ["O", 0.9676, 0.4669, 0.6651], ["Hf", 0.9438, 0.6379, 0.9289], ["O", 0.1368, 0.1433, 0.7717], ["O", 0.4636, 0.1278, 0.7344], ["O", 0.8345, 0.141, 0.9583], ["O", 0.6435, 0.8248, 0.6602], ["O", 0.3471, 0.0809, 0.7975], ["O", 0.3197, 0.6742, 0.9573], ["O", 0.8408, 0.6747, 0.6595], ["Lu", 0.5564, 0.3721, 0.9347], ["Lu", 0.5688, 0.0067, 0.736], ["Lu", 0.6287, 0.9308, 0.8009], ["O", 0.7271, 0.9075, 0.8394], ["O", 0.6566, 0.3499, 0.6625], ["Lu", 0.1926, 0.1905, 0.6884], ["O", 0.2373, 0.381, 0.831], ["Hf", 0.4207, 0.5629, 0.81], ["O", 0.8123, 0.9506, 0.7776], ["O", 0.8775, 0.736, 0.7207], ["O", 0.1704, 0.3247, 0.9588], ["O", 0.979, 0.2907, 0.7821], ["Lu", 0.2516, 0.3783, 0.7509], ["Lu", 0.9752, 0.668, 0.7527], ["O", 0.5921, 0.0596, 0.6868], ["Lu", 0.5613, 0.2037, 0.8143], ["Lu", 0.8212, 0.8646, 0.9391], ["O", 0.2906, 0.5505, 0.8994], ["Lu", 0.1844, 0.1447, 0.9353], ["O", 0.7187, 0.3557, 0.8422], ["O", 0.4225, 0.8764, 0.8956], ["O", 0.3257, 0.6768, 0.8294], ["O", 0.028, 0.481, 0.8581], ["Lu", 0.3116, 0.8707, 0.8087], ["O", 0.9825, 0.0029, 0.6664], ["O", 0.6605, 0.3777, 0.784], ["Hf", 0.2783, 0.6979, 0.7462], ["O", 0.259, 0.5473, 0.7796], ["Lu", 0.2573, 0.0526, 0.7522], ["O", 0.7968, 0.1708, 0.7282], ["Lu", 0.8141, 0.3258, 0.7628], ["O", 0.4819, 0.9927, 0.9591], ["O", 0.1721, 0.9892, 0.7102], ["O", 0.2285, 0.0157, 0.9045], ["Lu", 0.0097, 0.8342, 0.6829], ["O", 0.0836, 0.5817, 0.729], ["Lu", 0.8209, 0.3635, 0.8817], ["O", 0.5367, 0.5636, 0.8465], ["O", 0.6908, 0.3315, 0.961], ["O", 0.4085, 0.3999, 0.7843], ["O", 0.3185, 0.5617, 0.7222], ["O", 0.5817, 0.7128, 0.7893], ["Lu", 0.9474, 0.1338, 0.7537], ["O", 0.6345, 0.808, 0.9609], ["Lu", 0.1388, 0.4774, 0.6889], ["Lu", 0.6279, 0.946, 0.8747], ["O", 0.4421, 0.8554, 0.7737], ["O", 0.113, 0.728, 0.9027], ["O", 0.824, 0.6799, 0.9591], ["O", 0.9527, 0.4572, 0.9247], ["O", 0.1803, 0.3411, 0.6617], ["Lu", 0.228, 0.6727, 0.8711], ["O", 0.1074, 0.7646, 0.9608], ["O", 0.6641, 0.1294, 0.7826], ["O", 0.1885, 0.8444, 0.6622], ["O", 0.6549, 0.8607, 0.7215], ["O", 0.7447, 0.4097, 0.7244], ["Lu", 0.6947, 0.5302, 0.6881], ["O", 0.6545, 0.7838, 0.9007], ["O", 0.5008, 0.5054, 0.9607], ["O", 0.3684, 0.2025, 0.9586], ["O", 0.0848, 0.2723, 0.7186], ["Hf", 0.6936, 0.6403, 0.88], ["Lu", 0.2343, 0.1852, 0.8158], ["Lu", 0.0901, 0.4543, 0.8134], ["O", 0.1797, 0.8146, 0.7677], ["Lu", 0.2988, 0.8421, 0.9357], ["O", 0.3873, 0.2265, 0.8512], ["Lu", 0.4734, 0.6427, 0.9325], ["Lu", 0.7709, 0.2822, 0.6874], ["O", 0.3155, 0.6412, 0.6638], ["Lu", 0.7711, 0.9974, 0.6843], ["Lu", 0.3423, 0.3903, 0.8728]]}, "structure_after_r2scan": {"lattice_angstrom": [[9.567, 5.524, 0.0], [-9.567, 5.524, 0.0], [0.0, 0.0, 45.122]], "sites_fractional": [["Ga", 0.9959, 0.4958, 0.6242], ["Ga", 0.1712, 0.8316, 0.6212], ["Ga", 0.0013, 0.0031, 0.6231], ["Ga", 0.1718, 0.3362, 0.6217], ["Ga", 0.3297, 0.6618, 0.6235], ["Ga", 0.3378, 0.1689, 0.622], ["Ga", 0.5032, 0.5045, 0.624], ["Ga", 0.6672, 0.8316, 0.621], ["Ga", 0.5062, 0.0023, 0.6149], ["Ga", 0.6658, 0.34, 0.6214], ["Ga", 0.8363, 0.6686, 0.6197], ["Ga", 0.8409, 0.1708, 0.6199], ["N", 0.1644, 0.6621, 0.6083], ["N", 0.3378, 0.0012, 0.607], ["N", 0.1682, 0.1658, 0.6082], ["N", 0.3385, 0.5026, 0.6075], ["N", 0.4979, 0.8309, 0.6077], ["N", 0.4994, 0.3371, 0.6076], ["N", 0.6686, 0.6677, 0.6069], ["N", 0.835, 0.9995, 0.6074], ["N", 0.6709, 0.1723, 0.6075], ["N", 0.8356, 0.5008, 0.6069], ["N", 0.0063, 0.8392, 0.6079], ["N", 0.0057, 0.3369, 0.6069], ["Ga", 0.1659, 0.6648, 0.5651], ["Ga", 0.3324, 0.0003, 0.5636], ["Ga", 0.1664, 0.1666, 0.5649], ["Ga", 0.3345, 0.5002, 0.5648], ["Ga", 0.499, 0.8308, 0.5639], ["Ga", 0.4997, 0.3347, 0.5647], ["Ga", 0.6662, 0.6657, 0.5642], ["Ga", 0.8342, 0.9996, 0.5643], ["Ga", 0.6687, 0.1693, 0.5636], ["Ga", 0.8346, 0.5002, 0.5643], ["Ga", 0.0009, 0.8348, 0.5646], ["Ga", 0.002, 0.3353, 0.5643], ["N", 0.0, 0.5, 0.5501], ["N", 0.1667, 0.8333, 0.5501], ["N", 0.0, 0.0, 0.5501], ["N", 0.1667, 0.3333, 0.5501], ["N", 0.3333, 0.6667, 0.5501], ["N", 0.3333, 0.1667, 0.5501], ["N", 0.5, 0.5, 0.5501], ["N", 0.6667, 0.8333, 0.5501], ["N", 0.5, 0.0, 0.5501], ["N", 0.6667, 0.3333, 0.5501], ["N", 0.8333, 0.6667, 0.5501], ["N", 0.8333, 0.1667, 0.5501], ["Ga", 0.0, 0.5, 0.5067], ["Ga", 0.1667, 0.8333, 0.5067], ["Ga", 0.0, 0.0, 0.5067], ["Ga", 0.1667, 0.3333, 0.5067], ["Ga", 0.3333, 0.6667, 0.5067], ["Ga", 0.3333, 0.1667, 0.5067], ["Ga", 0.5, 0.5, 0.5067], ["Ga", 0.6667, 0.8333, 0.5067], ["Ga", 0.5, 0.0, 0.5067], ["Ga", 0.6667, 0.3333, 0.5067], ["Ga", 0.8333, 0.6667, 0.5067], ["Ga", 0.8333, 0.1667, 0.5067], ["N", 0.1667, 0.6667, 0.4925], ["N", 0.3333, 1.0, 0.4925], ["N", 0.1667, 0.1667, 0.4925], ["N", 0.3333, 0.5, 0.4925], ["N", 0.5, 0.8333, 0.4925], ["N", 0.5, 0.3333, 0.4925], ["N", 0.6667, 0.6667, 0.4925], ["N", 0.8333, 1.0, 0.4925], ["N", 0.6667, 0.1667, 0.4925], ["N", 0.8333, 0.5, 0.4925], ["N", 0.0, 0.8333, 0.4925], ["N", 1.0, 0.3333, 0.4925], ["Ga", 0.1667, 0.6667, 0.4491], ["Ga", 0.3333, 1.0, 0.4491], ["Ga", 0.1667, 0.1667, 0.4491], ["Ga", 0.3333, 0.5, 0.4491], ["Ga", 0.5, 0.8333, 0.4491], ["Ga", 0.5, 0.3333, 0.4491], ["Ga", 0.6667, 0.6667, 0.4491], ["Ga", 0.8333, 1.0, 0.4491], ["Ga", 0.6667, 0.1667, 0.4491], ["Ga", 0.8333, 0.5, 0.4491], ["Ga", 0.0, 0.8333, 0.4491], ["Ga", 1.0, 0.3333, 0.4491], ["N", 0.0, 0.5, 0.435], ["N", 0.1667, 0.8333, 0.435], ["N", 0.0, 0.0, 0.435], ["N", 0.1667, 0.3333, 0.435], ["N", 0.3333, 0.6667, 0.435], ["N", 0.3333, 0.1667, 0.435], ["N", 0.5, 0.5, 0.435], ["N", 0.6667, 0.8333, 0.435], ["N", 0.5, 0.0, 0.435], ["N", 0.6667, 0.3333, 0.435], ["N", 0.8333, 0.6667, 0.435], ["N", 0.8333, 0.1667, 0.435], ["Ga", 0.0, 0.5, 0.3916], ["Ga", 0.1667, 0.8333, 0.3916], ["Ga", 0.0, 0.0, 0.3916], ["Ga", 0.1667, 0.3333, 0.3916], ["Ga", 0.3333, 0.6667, 0.3916], ["Ga", 0.3333, 0.1667, 0.3916], ["Ga", 0.5, 0.5, 0.3916], ["Ga", 0.6667, 0.8333, 0.3916], ["Ga", 0.5, 0.0, 0.3916], ["Ga", 0.6667, 0.3333, 0.3916], ["Ga", 0.8333, 0.6667, 0.3916], ["Ga", 0.8333, 0.1667, 0.3916], ["N", 0.1667, 0.6667, 0.3774], ["N", 0.3333, 1.0, 0.3774], ["N", 0.1667, 0.1667, 0.3774], ["N", 0.3333, 0.5, 0.3774], ["N", 0.5, 0.8333, 0.3774], ["N", 0.5, 0.3333, 0.3774], ["N", 0.6667, 0.6667, 0.3774], ["N", 0.8333, 1.0, 0.3774], ["N", 0.6667, 0.1667, 0.3774], ["N", 0.8333, 0.5, 0.3774], ["N", 0.0, 0.8333, 0.3774], ["N", 1.0, 0.3333, 0.3774], ["H", 0.3333, 1.0, 0.3548], ["H", 0.1667, 0.1667, 0.3548], ["H", 0.3333, 0.5, 0.3548], ["H", 0.5, 0.8333, 0.3548], ["H", 0.6667, 0.6667, 0.3548], ["H", 0.6667, 0.1667, 0.3548], ["H", 0.8333, 0.5, 0.3548], ["H", 0.0, 0.8333, 0.3548], ["H", 1.0, 0.3333, 0.3548], ["Ga", 0.9995, 0.4994, 0.0075], ["Ga", 0.1504, 0.8221, 0.9996], ["Ga", 0.9992, 0.0, 0.0009], ["Ga", 0.1705, 0.3332, 0.9991], ["Ga", 0.3299, 0.6673, 0.9987], ["Ga", 0.3386, 0.1705, 0.9993], ["Ga", 0.4984, 0.5018, 0.0005], ["Ga", 0.6561, 0.8295, 0.0006], ["Ga", 0.4932, 0.9954, 0.9996], ["Ga", 0.6674, 0.3315, 0.001], ["Ga", 0.8271, 0.6669, 0.0005], ["Ga", 0.8373, 0.1662, 0.9979], ["N", 0.1655, 0.666, 0.0154], ["N", 0.3238, 0.9943, 0.0127], ["N", 0.1683, 0.1662, 0.014], ["N", 0.3308, 0.5017, 0.0141], ["N", 0.4929, 0.8318, 0.015], ["N", 0.5026, 0.3353, 0.0148], ["N", 0.6636, 0.6669, 0.0153], ["N", 0.8301, 0.9981, 0.0136], ["N", 0.6662, 0.1624, 0.0135], ["N", 0.8329, 0.5017, 0.0146], ["N", 0.9935, 0.8314, 0.0151], ["N", 0.0013, 0.3324, 0.0141], ["Ga", 0.169, 0.6685, 0.0585], ["Ga", 0.332, 0.9995, 0.0566], ["Ga", 0.1674, 0.1666, 0.0572], ["Ga", 0.3331, 0.5006, 0.057], ["Ga", 0.4991, 0.8332, 0.0576], ["Ga", 0.4999, 0.3337, 0.0576], ["Ga", 0.666, 0.6668, 0.0578], ["Ga", 0.8325, 0.9994, 0.057], ["Ga", 0.6666, 0.1652, 0.0569], ["Ga", 0.8317, 0.5006, 0.0584], ["Ga", 0.9994, 0.8333, 0.0577], ["Ga", 0.0003, 0.3311, 0.0579], ["N", 0.0, 0.5, 0.0717], ["N", 0.1667, 0.8333, 0.0717], ["N", 0.0, 0.0, 0.0717], ["N", 0.1667, 0.3333, 0.0717], ["N", 0.3333, 0.6667, 0.0717], ["N", 0.3333, 0.1667, 0.0717], ["N", 0.5, 0.5, 0.0717], ["N", 0.6667, 0.8333, 0.0717], ["N", 0.5, 0.0, 0.0717], ["N", 0.6667, 0.3333, 0.0717], ["N", 0.8333, 0.6667, 0.0717], ["N", 0.8333, 0.1667, 0.0717], ["Ga", 0.0, 0.5, 0.1151], ["Ga", 0.1667, 0.8333, 0.1151], ["Ga", 0.0, 0.0, 0.1151], ["Ga", 0.1667, 0.3333, 0.1151], ["Ga", 0.3333, 0.6667, 0.1151], ["Ga", 0.3333, 0.1667, 0.1151], ["Ga", 0.5, 0.5, 0.1151], ["Ga", 0.6667, 0.8333, 0.1151], ["Ga", 0.5, 0.0, 0.1151], ["Ga", 0.6667, 0.3333, 0.1151], ["Ga", 0.8333, 0.6667, 0.1151], ["Ga", 0.8333, 0.1667, 0.1151], ["N", 0.1667, 0.6667, 0.1293], ["N", 0.3333, 1.0, 0.1293], ["N", 0.1667, 0.1667, 0.1293], ["N", 0.3333, 0.5, 0.1293], ["N", 0.5, 0.8333, 0.1293], ["N", 0.5, 0.3333, 0.1293], ["N", 0.6667, 0.6667, 0.1293], ["N", 0.8333, 1.0, 0.1293], ["N", 0.6667, 0.1667, 0.1293], ["N", 0.8333, 0.5, 0.1293], ["N", 0.0, 0.8333, 0.1293], ["N", 1.0, 0.3333, 0.1293], ["Ga", 0.1667, 0.6667, 0.1727], ["Ga", 0.3333, 1.0, 0.1727], ["Ga", 0.1667, 0.1667, 0.1727], ["Ga", 0.3333, 0.5, 0.1727], ["Ga", 0.5, 0.8333, 0.1727], ["Ga", 0.5, 0.3333, 0.1727], ["Ga", 0.6667, 0.6667, 0.1727], ["Ga", 0.8333, 1.0, 0.1727], ["Ga", 0.6667, 0.1667, 0.1727], ["Ga", 0.8333, 0.5, 0.1727], ["Ga", 0.0, 0.8333, 0.1727], ["Ga", 1.0, 0.3333, 0.1727], ["N", 0.0, 0.5, 0.1869], ["N", 0.1667, 0.8333, 0.1869], ["N", 0.0, 0.0, 0.1869], ["N", 0.1667, 0.3333, 0.1869], ["N", 0.3333, 0.6667, 0.1869], ["N", 0.3333, 0.1667, 0.1869], ["N", 0.5, 0.5, 0.1869], ["N", 0.6667, 0.8333, 0.1869], ["N", 0.5, 0.0, 0.1869], ["N", 0.6667, 0.3333, 0.1869], ["N", 0.8333, 0.6667, 0.1869], ["N", 0.8333, 0.1667, 0.1869], ["Ga", 0.0, 0.5, 0.2302], ["Ga", 0.1667, 0.8333, 0.2302], ["Ga", 0.0, 0.0, 0.2302], ["Ga", 0.1667, 0.3333, 0.2302], ["Ga", 0.3333, 0.6667, 0.2302], ["Ga", 0.3333, 0.1667, 0.2302], ["Ga", 0.5, 0.5, 0.2302], ["Ga", 0.6667, 0.8333, 0.2302], ["Ga", 0.5, 0.0, 0.2302], ["Ga", 0.6667, 0.3333, 0.2302], ["Ga", 0.8333, 0.6667, 0.2302], ["Ga", 0.8333, 0.1667, 0.2302], ["N", 0.1667, 0.6667, 0.2444], ["N", 0.3333, 1.0, 0.2444], ["N", 0.1667, 0.1667, 0.2444], ["N", 0.3333, 0.5, 0.2444], ["N", 0.5, 0.8333, 0.2444], ["N", 0.5, 0.3333, 0.2444], ["N", 0.6667, 0.6667, 0.2444], ["N", 0.8333, 1.0, 0.2444], ["N", 0.6667, 0.1667, 0.2444], ["N", 0.8333, 0.5, 0.2444], ["N", 0.0, 0.8333, 0.2444], ["N", 1.0, 0.3333, 0.2444], ["H", 0.3333, 1.0, 0.267], ["H", 0.1667, 0.1667, 0.267], ["H", 0.3333, 0.5, 0.267], ["H", 0.5, 0.8333, 0.267], ["H", 0.6667, 0.6667, 0.267], ["H", 0.6667, 0.1667, 0.267], ["H", 0.8333, 0.5, 0.267], ["H", 0.0, 0.8333, 0.267], ["H", 1.0, 0.3333, 0.267], ["Lu", 0.861, 0.8471, 0.818], ["Lu", 0.057, 0.3415, 0.9255], ["O", 0.5311, 0.5335, 0.6643], ["O", 0.3848, 0.8417, 0.7159], ["O", 0.7434, 0.5063, 0.9025], ["O", 0.3449, 0.2713, 0.7275], ["O", 0.492, 0.4848, 0.9033], ["O", 0.3417, 0.1511, 0.662], ["Lu", 0.5484, 0.3683, 0.7476], ["O", 0.5908, 0.5622, 0.7254], ["O", 0.522, 0.9977, 0.8366], ["Lu", 0.7226, 0.7423, 0.7518], ["O", 0.1315, 0.2262, 0.9006], ["Lu", 0.3659, 0.9941, 0.6869], ["O", 0.8903, 0.7738, 0.9051], ["O", 0.8322, 0.6825, 0.8488], ["Lu", 0.6684, 0.1524, 0.9385], ["O", 0.7525, 0.1357, 0.8947], ["O", 0.8475, 0.6929, 0.7856], ["O", 0.9675, 0.5199, 0.7872], ["O", 0.5624, 0.2148, 0.905], ["Lu", 0.0661, 0.8711, 0.8752], ["Lu", 0.8236, 0.522, 0.8185], ["Lu", 0.4021, 0.0735, 0.8753], ["O", 0.8478, 0.1725, 0.6597], ["O", 0.2262, 0.8571, 0.8527], ["O", 0.9992, 0.9922, 0.9598], ["Lu", 0.4999, 0.6776, 0.6915], ["O", 0.0526, 0.9858, 0.8372], ["O", 0.9753, 0.4644, 0.6646], ["Hf", 0.9315, 0.6264, 0.9286], ["O", 0.1435, 0.1392, 0.7722], ["O", 0.4841, 0.1385, 0.7433], ["O", 0.8585, 0.1825, 0.9575], ["O", 0.6556, 0.8366, 0.6611], ["O", 0.3453, 0.0756, 0.8019], ["O", 0.3162, 0.6801, 0.9583], ["O", 0.851, 0.6802, 0.6597], ["Lu", 0.5464, 0.3705, 0.9347], ["Lu", 0.5795, 0.0094, 0.7362], ["Lu", 0.6347, 0.9241, 0.8017], ["O", 0.7195, 0.8916, 0.8414], ["O", 0.666, 0.3578, 0.6616], ["Lu", 0.2063, 0.1922, 0.6896], ["O", 0.2275, 0.3701, 0.8302], ["Hf", 0.4216, 0.5535, 0.81], ["O", 0.821, 0.9429, 0.7795], ["O", 0.8863, 0.7418, 0.7219], ["O", 0.1699, 0.3168, 0.959], ["O", 0.0049, 0.3005, 0.7787], ["Lu", 0.2516, 0.3727, 0.7519], ["Lu", 0.9843, 0.6709, 0.7536], ["O", 0.5879, 0.0693, 0.6875], ["Lu", 0.57, 0.1879, 0.8082], ["Lu", 0.8098, 0.8445, 0.9393], ["O", 0.2486, 0.518, 0.9008], ["Lu", 0.1779, 0.1309, 0.9357], ["O", 0.6833, 0.3306, 0.8423], ["O", 0.4098, 0.8432, 0.8964], ["O", 0.3022, 0.6593, 0.83], ["O", 0.9883, 0.4896, 0.8509], ["Lu", 0.3117, 0.8597, 0.8108], ["O", 0.9937, 0.004, 0.6666], ["O", 0.6836, 0.3769, 0.7836], ["Hf", 0.2861, 0.6977, 0.7466], ["O", 0.2707, 0.5499, 0.7791], ["Lu", 0.2694, 0.0542, 0.7543], ["O", 0.808, 0.1679, 0.7259], ["Lu", 0.8315, 0.3301, 0.76], ["O", 0.4823, 0.9948, 0.9587], ["O", 0.1877, 0.9895, 0.7112], ["O", 0.2345, 0.0023, 0.9074], ["Lu", 0.0189, 0.8355, 0.6842], ["O", 0.0925, 0.5861, 0.7282], ["Lu", 0.7894, 0.3477, 0.8818], ["O", 0.5189, 0.5567, 0.8483], ["O", 0.6855, 0.3348, 0.9608], ["O", 0.4186, 0.4001, 0.7846], ["O", 0.3238, 0.5598, 0.7221], ["O", 0.5854, 0.7078, 0.7906], ["Lu", 0.9519, 0.126, 0.7549], ["O", 0.6283, 0.8107, 0.9605], ["Lu", 0.1477, 0.4777, 0.6888], ["Lu", 0.6197, 0.935, 0.8758], ["O", 0.449, 0.8573, 0.7746], ["O", 0.1011, 0.7184, 0.903], ["O", 0.8149, 0.6687, 0.9597], ["O", 0.9331, 0.4443, 0.9217], ["O", 0.187, 0.3382, 0.6618], ["Lu", 0.2111, 0.6579, 0.8728], ["O", 0.0989, 0.7577, 0.9607], ["O", 0.6933, 0.1262, 0.7816], ["O", 0.1915, 0.8406, 0.6615], ["O", 0.6669, 0.8632, 0.7222], ["O", 0.7537, 0.4118, 0.7232], ["Lu", 0.7029, 0.5335, 0.6882], ["O", 0.6436, 0.7719, 0.9015], ["O", 0.4968, 0.5085, 0.9605], ["O", 0.365, 0.1992, 0.9588], ["O", 0.0901, 0.2613, 0.7185], ["Hf", 0.6741, 0.6263, 0.8798], ["Lu", 0.2213, 0.1687, 0.8184], ["Lu", 0.0982, 0.4587, 0.8126], ["O", 0.1891, 0.817, 0.7682], ["Lu", 0.2925, 0.8463, 0.9348], ["O", 0.3466, 0.2132, 0.8581], ["Lu", 0.4526, 0.6359, 0.9317], ["Lu", 0.7715, 0.2795, 0.6865], ["O", 0.323, 0.6426, 0.6638], ["Lu", 0.7981, 0.0026, 0.6861], ["Lu", 0.3115, 0.3806, 0.8748]]}, "definitions": "The barrier for holes is the channel's valence edge less the insulator's, and that for electrons is the insulator's conduction edge less the channel's. By our own rule, the glass's valence edge passes over one filled level for every 20 anions, which in oxides usually puts it 0.2 to 0.7 eV under the highest, and with nitrogen can put it further. Its conduction edge passes over up to as many empty levels that are spread over fewer than ten atoms.", "run_times": ["r²SCAN and HSE06 on the channel's crystal (4 atoms): 11 s on 16 vCPUs (Intel Xeon).", "melt, quench and vibrations of the glass with PET-MAD, 6 runs (102 atoms): 1,011 to 1,503 s each on 4 vCPUs (Intel Xeon).", "r²SCAN relaxation of the glass in the DFT code, 6 runs (102 atoms): 425 to 1,458 s each on 16 vCPUs (Intel Xeon).", "levels of the glass in the DFT code, once with HSE06 and twice with dielectric-dependent PBE0, 6 runs (102 atoms): 861 to 1,681 s each on 16 vCPUs (Intel Xeon).", "melt and quench of the insulator on the channel with PET-MAD, 10 runs (279 atoms): 492 to 1,626 s each on 16 vCPUs (AMD EPYC, Intel Xeon).", "r²SCAN relaxation of the stack in the DFT code, 10 runs (369 atoms): 461 to 1,441 s each on 16 vCPUs (AMD EPYC, Intel Xeon)."]}